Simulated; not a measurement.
{"formula": "CaAu3Ga", "space_group": "Pa-3", "property": "surface energy and work function", "of": {"face": "(1 1 1)", "termination": "3 Au, with 3 Ga at 0.44 Å beneath it as cut"}, "method": {"name": "r²SCAN on a slab", "program": "dft", "known_error": "In our r²SCAN tests, work functions were 0.2 eV too low on average and up to 0.7 (37 faces of 16 crystals), and five elements' mean surface energies within 21% of measurement; compounds' are untested."}, "notes": ["The surface stress is rough: in our test on one face of a metal, it went from 0.8 to 1.9 N/m with the mesh and the thickness.", "The cut breaks 16.4 Ca–Au (3.12 to 3.16 Å), 8.2 Au–Au (3.04 Å), 8.2 Au–Ga (2.58 to 2.71 Å) and 4.1 Ca–Ga (3.27 Å) bonds per nm², for the two new faces together.", "The slab is bare and stoichiometric. A learned potential (PET-OMat) chose its cut and starting positions, from which r²SCAN relaxed it. A reconstruction may have been missed, and no other thickness was tried.", "The values leave out spin–orbit coupling."], "structure": {"cell": {"a": 9.196}, "sites": [["Ca", "8c", 0.1104, 0.1104, 0.1104], ["Au", "24d", 0.071, 0.7369, 0.1327], ["Ga", "8c", 0.384, 0.384, 0.384]], "relaxed_in": "r²SCAN", "starting_structure": "a measured one from the Crystallography Open Database", "slab": {"atoms": 80, "thickness_A": 10.6, "surface_cell": {"a": 13.01, "b": 13.01, "gamma": 60.0}}}, "values": {"surface_energy_J_per_m2": 0.92, "work_function_eV": 4.2, "tensile_surface_stress_averaged_over_directions_N_per_m": 0.6, "outer_atoms_move_out_from_slab_middle_A": {"Au": -0.32}}, "ground_state": {"method": "r²SCAN", "program": "dft", "energy_above_hull_meV_per_atom": 0, "magnetic_order": "none"}, "notes_on_the_results": {"notes": ["Another cut of this face gives 0.94 J/m²."]}, "run_times": {"this_property": ["The learned potential PET-OMat, first guess at the structure, which DFT may not use (40 atoms): 13 s on 4 vCPUs (AMD EPYC).", "The learned potential PET-OMat, screening and relaxations of candidate slabs, 4 runs: from 79 s (at most 112 atoms, 1 face) to 3.7 min (at most 125 atoms, 3 faces) on 16 vCPUs (AMD EPYC), summing to 9.4 min.", "r²SCAN relaxation in a fixed cell, 5 runs (80 atoms, cell with vacuum): from 8.8 min (9 k-points, 5 steps) to 60 min (12 k-points, 5 steps) on 16 vCPUs, summing to 2.7 h.", "r²SCAN single point, 5 runs: from 2.3 min (40 atoms, 300 k-points) to 6.8 min (80 atoms, 36 k-points, cell with vacuum) on 16 vCPUs, summing to 22 min.", "r²SCAN single point, 3 runs: from 2.2 min (40 atoms, 325 k-points) to 21 min (80 atoms, 30 k-points, cell with vacuum) on 32 vCPUs, summing to 28 min.", "Together these used 66 vCPU-hours.", "These runs were for 5 cuts of its faces together."]}}